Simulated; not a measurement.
{"formula": "TlCd3O4", "space_group": "Pmn2_1", "property": "plasma frequency and Fermi velocity", "method": {"name": "r²SCAN", "program": "The DFT code and BoltzTraP2 26.3.1", "known_error": "In our tests on 28 metals, its plasma frequencies missed the measured ones by 13% in the median and were mostly too high, most of all in the magnets Fe and FeSn, at 1.7 and 2.6 times the measured."}, "notes": ["BoltzTraP2 interpolated the bands from 330 irreducible k-points. The sums over the Fermi surface are at 300 K, without spin–orbit coupling. The plasma frequency is Drude's, unscreened. All electrons are taken to have one mean free path λ, which isn't calculated. Correlations that make electrons heavier are left out."], "structure": {"cell": {"a": 7.32, "b": 6.338, "c": 5.839}, "sites": [["Tl", "2a", 0, 0.1664, 0], ["Cd", "2a", 0, 0.8321, 0.4999], ["Cd", "4b", 0.2498, 0.3338, 0.4994], ["O", "2a", 0, 0.1657, 0.3884], ["O", "2a", 0, 0.828, 0.8806], ["O", "4b", 0.2467, 0.6645, 0.38]], "relaxed_in": "r²SCAN", "starting_structure": "a calculated one from the Alexandria database"}, "values": {"plasma_frequency_eV": 2.45, "rms_fermi_velocity_1e5_m_per_s": 4.1, "resistivity_times_mean_free_path_1e-16_ohm_m2": 35.1, "lowest_plasma_frequency_eV": 2.13, "highest_plasma_frequency_eV": 2.77, "resistivity_times_mean_free_path_along_best_axis_1e-16_ohm_m2": 30.6, "resistivity_times_mean_free_path_along_worst_axis_1e-16_ohm_m2": 43.2}, "ground_state": {"method": "r²SCAN", "program": "dft", "energy_above_hull_meV_per_atom": 101, "magnetic_order": "none"}, "notes_on_the_results": {"notes": ["The plasma frequency is 2.77 eV along c, 2.42 along a and 2.13 along b, with a root mean square of 2.45. On their own k-mesh, these sums have 0.23 states per eV and atom at the Fermi level.", "The resistivity times λ is 30.6 × 10⁻¹⁶ Ω m² along c, 33.8 along a and 43.2 along b, with a harmonic mean of 35.1."]}, "run_times": {"this_property": ["r²SCAN single point with band energies, 5 runs (16 atoms, 160 k-points): from 26 s (bands at 63 k-points) to 75 s (bands at 320 k-points) on 16 vCPUs (Intel Xeon), summing to 4.4 min.", "BoltzTraP2, band interpolation and Boltzmann transport, 3 runs (16 atoms, 2 bands): from 2 s (63 irreducible k-points) to 4 s (330 irreducible k-points) on 4 vCPUs (AMD EPYC), summing to 8 s.", "Together these used 71 vCPU-minutes."]}}